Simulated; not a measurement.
{"formula": "CaCl2", "space_group": "Pnnm", "property": "electric field gradients and quadrupole couplings", "method": {"name": "r²SCAN+rVV10", "program": "dft", "known_error": "In our tests on 74 crystals, 83 quadrupole couplings of various elements lay typically 10% from the measured ones, and within 25% four times in five, though small ones can be far off."}, "notes": ["The gradients are for atoms at rest. Vzz is the tensor's principal value of largest size. A coupling is the size of eQVzz/h, for the isotope's tabulated quadrupole moment Q (Stone, IAEA, INDC(NDS)-0833, 2021).", "The remaining notes are on the crystal's structure and ground state.", "A real form can lie above another if it is made at high pressure or temperature. DFT can also misrank two forms, as r²SCAN puts rutile above anatase, and hcp Co above bcc.", "The gap of a halide in r²SCAN+rVV10 is typically 25 to 35% too narrow, by our tests."], "caution": "Some of these results are doubtful; see the notes after them.", "values": {"sites": {"Ca": {"Vzz_1e21_V_per_m2": -0.7, "asymmetry": 0.9, "isotope": "43Ca", "quadrupole_coupling_size_MHz": 0.69, "highest_NQR_line_MHz": 0.135}, "Cl": {"Vzz_1e21_V_per_m2": -4.5, "asymmetry": 0.41, "Vzz_axis": "at 82° to its shortest bond (to Ca)", "isotope": "35Cl", "quadrupole_coupling_size_MHz": 8.89, "highest_NQR_line_MHz": 4.57}}}, "structure": {"cell": {"a": 6.16, "b": 6.463, "c": 4.124}, "sites": [["Ca", "2a", 0, 0, 0], ["Cl", "4g", 0.2628, 0.3402, 0]], "relaxed_in": "r²SCAN+rVV10", "starting_structure": "a measured one from the Crystallography Open Database"}, "ground_state": {"method": "r²SCAN+rVV10", "program": "dft", "energy_above_hull_meV_per_atom": 10, "magnetic_order": "none"}, "notes_on_the_results": {"notes": ["By Löwdin's projections, Cl's p orbital along the axis of Vzz holds 1.90 electrons, and the two across it 1.83 each on average. These counts move charge from anions to cations, so they compare only between sites with like neighbours, and to about 0.03 electron. In our tests an imbalance of under 0.2 electron followed the gradient poorly.", "Where the asymmetry is near 1, Vzz's sign and axis say little.", "The remaining notes are on the crystal's structure and ground state.", "The crystal lies 10 meV per atom above another structure of this formula, one built by analogy in space group Pbca."]}, "run_times": {"this_property": ["r²SCAN+rVV10 single point with electric field gradients (6 atoms, 240 k-points): 9 s on 4 vCPUs (AMD EPYC).", "r²SCAN+rVV10 single point (6 atoms, 240 k-points): 9 s on 4 vCPUs (AMD EPYC).", "Together these used 72 vCPU-seconds."]}}